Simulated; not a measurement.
{"material": "amorphous SiO₂/largely crystalline HfO₂ with an oxide layer of 75% Ce and 25% V", "family": "dipole layers between amorphous silica and largely crystalline hafnia", "design": {"dopant": "V", "codopant": "Ce", "share": 75}, "added_cations_1e14_per_cm2": {"Ce": 5.44, "V": 1.81}, "method": "Learned potentials made this structure. NEP89 quenched the two films, and PET-MAD relaxed them, and then, with every mass set to 25 u, melted the middle of the stack at 5000 K, held it at 3200 K for 4.5 ps, cooled it to 1400 K in 9 ps and then to 100 K, and relaxed it. r²SCAN at 500 eV (PAW, Γ point, dipole correction) then relaxed it for up to 12 steps, towards 0.12 eV/Å. Atoms tagged 0 stayed where the potentials put them, and those tagged 2 moved as one body. The undoped stacks' and crystalline oxides' values were calculated beforehand in the DFT code, with the same PAW files. A threshold shift is the vacuum step of a blank, which is the same stack with a layer of HfO₂, less this stack's.", "check_against_measurements": "This method missed its check: for six elements, differences between mean shifts were 0.32 V off, where 0.25 was allowed and predicting no change gives 0.44. That supports a large change's direction, and not its size. The other quantities are unchecked. No measured shift was compared for Ce. No measured shift was compared for V.", "limits": "There is no silicon channel, gate metal or fixed charge, and the layer was put at the interface by hand. The potentials have no explicit long-range electrostatics. PET-MAD's energies favour large dipoles more than r²SCAN's do, so it probably exaggerates differences between layers. The slab's free faces can set its gap. The melt's height is fixed by an assumed volume for each oxide, which the added thickness mostly repeats.", "note": "This is one small glass. Its step scatters from glass to glass by 0.6 to 1.2 V, depending on the layer, so only the mean of many is a prediction. A state's shares are as the DFT code divides it among the atoms, and another division would give other shares.", "zero_of_the_shifts": "The blank only adds HfO₂ to HfO₂, which should shift nothing, yet its vacuum step lies 0.26 ± 0.05 V from that of the stack with no layer, for an unknown cause. So the zero of these shifts is unsure by about that much, and those from the blank were mostly more negative than the measured ones.", "threshold_shift_of_all_cells_V": {"mean": -0.461, "standard_error": 0.061, "cells": 122, "mean_from_the_stack_with_no_layer": -0.198}, "r2SCAN": {"vacuum_step_hafnia_less_silica_eV": -1.574, "slab_gap_eV": 1.378, "highest_filled_state_shares": {"Si": 0.0, "O": 0.95, "Hf": 0.05, "V": 0.0, "Ce": 0.0}, "lowest_empty_state_shares": {"Si": 0.0, "O": 0.03, "Hf": 0.0, "V": 0.0, "Ce": 0.97}, "threshold_shift_V": -0.267, "largest_force_left_eV_per_angstrom": 0.157, "dopants": {"Ce": {"effective_coordination_number": 5.04, "oxygen_bond_angstrom": 2.246, "share_of_its_oxygens_on_Si": 0.44, "share_of_its_oxygens_on_Hf": 0.36}, "V": {"effective_coordination_number": 4.07, "oxygen_bond_angstrom": 1.724, "share_of_its_oxygens_on_Si": 0.22, "share_of_its_oxygens_on_Hf": 0.33}}, "Si_O_Si_bridges": 41, "oxygens_on_one_Si": 14, "O_O_bonds": 0}, "structure_from_the_learned_potentials": {"cell_angstrom": [10.5, 10.5, 30.0], "elements": "Si O O O O Si Si O O O Si O Si O O Si Si O Si Si O O O O O O O Si O O Si O O O O O O O Si O Si Si O O Si O Si O O O O Si O O O O Si O O O Si O O Si O O Si O O Si Si Si O O O O Hf O O Hf Hf O O O O O Hf O O O O O Hf O O O Hf O O O O O O Hf O O Hf Hf Hf O O O O O Hf O O Hf Hf Hf O O Hf O O Hf O O O O Hf Hf O O Hf O Hf O Hf Hf O Hf Hf O V Ce O Ce O O Ce Ce O Ce V O O O O O O O Ce O O O O O O", "tags": "1111101001001000110101010100110100111100100110101001001000011110010110111121112112111211121211222122111121221212211111122222212121221122221222221111111111111111111111111", "positions_angstrom": [[6.841, 3.433, 13.476], [8.392, 8.207, 10.462], [0.425, 9.828, 12.352], [0.071, 4.4, 12.496], [4.457, 4.21, 16.514], [1.683, 9.349, 6.072], [9.127, 6.922, 9.747], [3.358, 4.165, 8.668], [4.925, 0.256, 5.83], [9.289, 5.914, 10.981], [9.61, 0.079, 6.257], [5.833, 0.377, 8.297], [2.794, 2.201, 11.696], [0.012, 7.313, 8.949], [5.95, 8.423, 5.501], [5.747, 9.278, 8.567], [8.646, 1.9, 10.078], [2.66, 3.745, 12.24], [7.364, 8.308, 6.345], [2.589, 0.651, 17.247], [2.105, 6.207, 7.916], [6.38, 7.841, 14.84], [8.967, 1.576, 6.079], [6.468, 1.86, 13.176], [4.511, 8.769, 7.621], [5.29, 8.849, 10.019], [7.072, 8.589, 7.928], [4.584, 9.181, 6.027], [9.728, 0.745, 10.316], [1.251, 1.64, 11.712], [1.116, 0.447, 8.378], [3.554, 1.433, 12.898], [8.209, 4.13, 6.769], [3.106, 8.949, 5.349], [8.277, 7.551, 13.056], [1.926, 6.2, 12.898], [1.966, 0.866, 15.753], [6.884, 9.66, 12.322], [8.014, 2.541, 7.001], [8.266, 6.064, 8.669], [9.19, 4.456, 11.647], [0.682, 6.831, 7.544], [0.907, 7.991, 6.466], [8.827, 0.872, 13.116], [7.44, 8.14, 11.797], [1.533, 2.036, 8.363], [7.417, 0.752, 12.391], [8.243, 2.182, 8.573], [1.577, 5.211, 10.398], [2.145, 10.183, 7.384], [6.48, 2.259, 6.593], [0.568, 0.276, 11.088], [10.131, 0.107, 7.814], [10.202, 5.732, 6.888], [3.57, 1.978, 17.317], [7.892, 6.78, 6.176], [8.597, 5.654, 7.12], [3.987, 2.076, 7.403], [8.492, 9.428, 5.937], [9.278, 3.3, 10.544], [1.542, 4.907, 12.02], [3.85, 6.486, 10.003], [7.356, 1.361, 10.884], [5.31, 1.259, 7.034], [0.48, 10.253, 5.378], [3.394, 2.103, 10.17], [3.064, 2.584, 8.601], [1.445, 10.271, 9.82], [6.213, 7.094, 11.483], [2.675, 5.5, 9.236], [4.731, 7.57, 10.894], [7.995, 7.751, 14.645], [3.449, 9.798, 17.362], [7.326, 0.105, 20.998], [1.985, 9.268, 22.837], [4.024, 8.211, 12.196], [7.231, 9.277, 19.356], [8.98, 0.108, 19.004], [8.983, 9.268, 22.835], [3.947, 9.28, 19.268], [1.992, 6.85, 20.548], [3.735, 8.942, 24.65], [3.903, 2.62, 20.447], [0.239, 5.368, 21.029], [0.297, 0.179, 20.953], [1.98, 1.296, 22.635], [0.232, 4.188, 19.321], [7.209, 5.346, 20.958], [1.207, 6.038, 18.785], [5.484, 4.017, 22.835], [2.011, 8.481, 19.191], [8.985, 4.02, 22.839], [5.384, 6.614, 20.492], [10.443, 9.106, 17.208], [3.734, 1.249, 24.59], [0.233, 6.501, 24.6], [3.736, 10.381, 23.119], [9.205, 0.907, 16.217], [7.234, 6.5, 24.595], [1.985, 4.02, 22.834], [0.202, 7.949, 20.887], [9.07, 8.062, 18.99], [3.613, 0.149, 20.854], [5.609, 1.501, 20.492], [0.237, 3.69, 24.649], [8.896, 9.099, 15.019], [5.484, 7.796, 24.225], [0.233, 10.383, 23.12], [7.269, 4.121, 19.266], [7.233, 3.69, 24.651], [0.245, 2.665, 20.732], [0.233, 8.944, 24.648], [8.982, 1.296, 22.639], [5.526, 8.015, 18.922], [4.055, 3.636, 18.554], [3.799, 7.893, 20.79], [1.642, 0.652, 18.653], [9.028, 1.52, 20.478], [8.978, 6.787, 20.604], [8.983, 7.796, 24.226], [8.985, 6.548, 22.641], [3.735, 6.5, 24.597], [5.483, 2.545, 24.225], [5.482, 1.295, 22.639], [0.234, 1.25, 24.592], [2.054, 1.7, 20.464], [7.232, 8.941, 24.65], [0.038, 4.456, 17.133], [5.482, 6.543, 22.642], [8.469, 6.569, 15.65], [8.984, 2.545, 24.225], [1.983, 7.797, 24.229], [8.982, 5.487, 19.049], [5.424, 5.221, 18.961], [0.234, 5.135, 23.126], [5.485, 9.267, 22.833], [3.735, 5.134, 23.124], [7.235, 1.249, 24.596], [0.228, 9.382, 19.392], [7.235, 5.132, 23.124], [1.983, 6.548, 22.644], [1.984, 2.545, 24.221], [7.235, 10.383, 23.122], [3.734, 3.691, 24.649], [2.258, 7.088, 14.411], [6.04, 5.367, 15.87], [7.448, 9.386, 17.23], [0.225, 0.605, 14.161], [3.862, 6.868, 14.911], [7.218, 7.851, 20.786], [4.032, 2.24, 14.928], [4.572, 9.048, 14.11], [9.043, 2.916, 18.819], [9.156, 3.148, 16.286], [8.947, 9.804, 16.654], [1.161, 6.673, 15.622], [2.05, 3.373, 19.059], [4.906, 0.436, 15.068], [0.014, 2.538, 14.666], [5.824, 2.695, 18.787], [7.756, 4.209, 12.375], [3.62, 5.444, 20.939], [10.21, 6.624, 17.248], [5.421, 4.08, 13.939], [2.272, 8.767, 14.261], [7.361, 4.462, 17.2], [5.611, 0.041, 19.14], [7.337, 2.649, 20.76], [7.669, 3.644, 14.843]]}, "structure_after_r2SCAN": {"cell_angstrom": [10.5, 10.5, 30.0], "elements": "Si O O O O Si Si O O O Si O Si O O Si Si O Si Si O O O O O O O Si O O Si O O O O O O O Si O Si Si O O Si O Si O O O O Si O O O O Si O O O Si O O Si O O Si O O Si Si Si O O O O Hf O O Hf Hf O O O O O Hf O O O O O Hf O O O Hf O O O O O O Hf O O Hf Hf Hf O O O O O Hf O O Hf Hf Hf O O Hf O O Hf O O O O Hf Hf O O Hf O Hf O Hf Hf O Hf Hf O V Ce O Ce O O Ce Ce O Ce V O O O O O O O Ce O O O O O O", "tags": "1111101001001000110101010100110100111100100110101001001000011110010110111121112112111211121211222122111121221212211111122222212121221122221222221111111111111111111111111", "positions_angstrom": [[7.004, 3.342, 13.352], [8.409, 8.142, 10.496], [0.394, 9.447, 12.108], [0.022, 4.352, 12.5], [4.567, 3.794, 16.498], [1.683, 9.349, 6.072], [9.144, 6.897, 9.738], [3.358, 4.165, 8.668], [4.925, 0.256, 5.83], [9.348, 5.845, 10.923], [9.61, 0.079, 6.257], [5.833, 0.377, 8.297], [2.85, 2.065, 11.68], [0.012, 7.313, 8.949], [5.95, 8.423, 5.501], [5.747, 9.278, 8.567], [8.739, 1.825, 10.042], [2.548, 3.59, 12.156], [7.364, 8.308, 6.345], [3.036, 0.068, 16.986], [2.105, 6.207, 7.916], [6.457, 7.538, 14.915], [8.967, 1.576, 6.079], [6.688, 1.736, 13.21], [4.511, 8.769, 7.621], [5.265, 8.841, 10.025], [7.072, 8.589, 7.928], [4.584, 9.181, 6.027], [9.886, 0.718, 10.248], [1.433, 1.24, 11.838], [1.116, 0.447, 8.378], [3.792, 1.467, 12.844], [8.209, 4.13, 6.769], [3.106, 8.949, 5.349], [8.231, 7.246, 13.035], [2.032, 6.107, 12.604], [2.459, 0.336, 15.488], [7.018, 9.515, 12.372], [8.014, 2.541, 7.001], [8.266, 6.064, 8.669], [9.186, 4.389, 11.55], [0.682, 6.831, 7.544], [0.907, 7.991, 6.466], [9.005, 0.62, 13.208], [7.454, 7.997, 11.817], [1.533, 2.036, 8.363], [7.596, 0.573, 12.438], [8.243, 2.182, 8.573], [1.502, 5.076, 10.284], [2.145, 10.183, 7.384], [6.48, 2.259, 6.593], [0.647, 0.065, 11.005], [10.131, 0.107, 7.814], [10.202, 5.732, 6.888], [3.966, 1.397, 17.187], [7.892, 6.78, 6.176], [8.597, 5.654, 7.12], [3.987, 2.076, 7.403], [8.492, 9.428, 5.937], [9.422, 3.201, 10.508], [1.48, 4.768, 11.887], [3.788, 6.49, 10.063], [7.545, 1.206, 10.933], [5.31, 1.259, 7.034], [0.48, 10.253, 5.378], [3.398, 2.035, 10.141], [3.064, 2.584, 8.601], [1.539, 10.163, 9.738], [6.196, 7.024, 11.44], [2.675, 5.5, 9.236], [4.716, 7.572, 10.934], [8.063, 7.425, 14.641], [3.871, 9.164, 16.97], [7.682, -0.599, 20.66], [2.323, 8.513, 22.504], [4.102, 8.174, 12.312], [7.521, 8.617, 19.054], [9.36, -0.558, 18.624], [9.321, 8.513, 22.503], [4.246, 8.611, 18.969], [2.302, 6.139, 20.182], [4.073, 8.187, 24.317], [4.169, 1.929, 20.285], [0.563, 4.666, 20.688], [0.63, -0.519, 20.621], [2.319, 0.541, 22.303], [0.527, 3.499, 18.971], [7.535, 4.636, 20.654], [1.487, 5.367, 18.449], [5.822, 3.262, 22.503], [2.367, 7.763, 18.833], [9.323, 3.265, 22.506], [5.777, 5.978, 20.14], [10.812, 8.485, 16.946], [4.072, 0.494, 24.257], [0.571, 5.746, 24.268], [4.074, 9.626, 22.786], [9.606, 0.389, 16.09], [7.572, 5.745, 24.262], [2.323, 3.265, 22.502], [0.554, 7.243, 20.548], [9.377, 7.426, 18.702], [3.933, -0.582, 20.555], [5.904, 0.832, 20.213], [0.575, 2.935, 24.316], [9.15, 8.629, 14.954], [5.822, 7.041, 23.893], [0.571, 9.628, 22.788], [7.638, 3.394, 18.985], [7.571, 2.936, 24.318], [0.554, 1.981, 20.443], [0.571, 8.189, 24.316], [9.32, 0.542, 22.306], [5.844, 7.383, 18.585], [4.317, 3.193, 18.54], [4.134, 7.159, 20.468], [2.086, -0.071, 18.368], [9.367, 0.834, 20.172], [9.304, 6.103, 20.295], [9.321, 7.042, 23.894], [9.323, 5.793, 22.309], [4.074, 5.745, 24.265], [5.822, 1.79, 23.892], [5.82, 0.54, 22.307], [0.572, 0.495, 24.259], [2.354, 1.009, 20.186], [7.57, 8.187, 24.317], [0.246, 3.847, 16.84], [5.82, 5.788, 22.309], [8.487, 6.184, 15.635], [9.322, 1.79, 23.892], [2.321, 7.042, 23.897], [9.257, 4.837, 18.728], [5.939, 4.719, 18.523], [0.572, 4.38, 22.794], [5.823, 8.512, 22.501], [4.073, 4.379, 22.792], [7.573, 0.494, 24.264], [0.601, 8.68, 19.077], [7.573, 4.377, 22.791], [2.321, 5.793, 22.312], [2.322, 1.79, 23.889], [7.573, 9.628, 22.79], [4.072, 2.936, 24.317], [2.262, 6.774, 14.206], [6.282, 4.966, 16.016], [7.7, 8.885, 17.003], [0.486, -0.055, 14.032], [3.821, 6.567, 14.839], [7.526, 7.152, 20.466], [4.289, 1.956, 14.89], [4.594, 8.738, 14.411], [9.359, 2.23, 18.558], [9.418, 2.602, 15.778], [9.283, 9.338, 16.656], [1.091, 6.034, 15.175], [2.328, 2.679, 18.784], [5.271, 0.13, 14.887], [0.475, 1.974, 14.539], [6.042, 2.162, 18.644], [7.664, 4.115, 12.084], [3.979, 4.646, 20.276], [10.41, 6.01, 16.969], [5.632, 3.89, 14.043], [2.112, 8.449, 14.251], [7.612, 3.596, 16.899], [5.904, -0.601, 18.849], [7.672, 1.933, 20.484], [8.101, 3.667, 14.475]]}, "run_times": ["melt and quench of 2 cells with the learned potential PET-MAD, 64 runs (169 atoms): 2,076 to 7,426 s each on 4 vCPUs (AMD EPYC, Intel Xeon).", "r²SCAN relaxation, 126 runs (169 atoms): 527 to 4,284 s each on 16 vCPUs (AMD EPYC, Intel Xeon).", "HSE06 single point, 4 runs (169 atoms): 1,064 to 1,341 s each on 16 vCPUs (AMD EPYC, Intel Xeon).", "r²SCAN relaxation, with no result as it passed its time limit: 21,604 s on 16 vCPUs (Intel Xeon)."]}